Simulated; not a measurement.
{"material": "amorphous Hf₅₅Lu₄₀Si₅ oxynitride with 50% N", "nominal_atomic_percent": {"Hf": 22.54, "Lu": 16.39, "N": 29.51, "O": 29.51, "Si": 2.05}, "how_its_cells_were_made": "The learned potential PET-MAD-S 1.6 cooled 6 melts of about 100 atoms (starting temperature 4500 K) at 98 to 300 K/ps, with its pressure corrected to DFT's, to 45% of their starting temperature, and then to 300 K in a few ps. VASP, in r²SCAN+rVV10 without spin, then relaxed each glass's atoms and volume at 0 K. Springs kept the hot anions from pairing. So fast a quench leaves more disorder than a real glass has, and the composition may really crystallise or unmix.", "cell": "Number 1 of 6. One cell's values scatter about the glass's.", "atoms_in_the_cell": {"Hf": 23, "Lu": 16, "N": 30, "O": 29, "Si": 2}, "structure": {"method": "A learned potential's quench, last relaxed in r²SCAN+rVV10 by our DFT code.", "cubic_cell_side_angstrom": 11.146, "positions_angstrom": {"Hf": [[6.2, 6.88, 8.58], [7.8, 7.5, 0.54], [0.04, 10.06, 1.53], [10.19, 9.26, 5.58], [4.23, 10.34, 2.19], [4.59, 8.75, 6.38], [1.88, 1.8, 9.22], [4.14, 5.72, 5.74], [6.72, 11.06, 0.53], [2.02, 1.78, 2.16], [4.38, 6.14, 0.2], [1.13, 6.2, 6.28], [9.13, 9.91, 10.32], [5.55, 7.52, 2.92], [2.44, 8.03, 8.66], [7.35, 10.11, 7.66], [9.58, 7.36, 8.16], [8.26, 9.55, 3.01], [9.73, 4.07, 4.36], [0.22, 10.33, 8.4], [3.18, 4.85, 2.84], [4.33, 2.14, 0.05], [1.98, 3.39, 5.29]], "Lu": [[0.04, 7.45, 10.87], [7.76, 1.02, 4.95], [1.69, 4.29, 11.07], [10.6, 2.37, 7.02], [9.05, 1.93, 1.72], [5.62, 1.52, 7.37], [8.09, 2.3, 9.74], [11.1, 0.68, 4.23], [4.46, 10.4, 9.34], [5.35, 2.47, 3.6], [6.82, 4.27, 1.16], [7.5, 6.93, 5.46], [4.05, 3.96, 8.52], [2.43, 0.05, 6.21], [1.97, 8.2, 3.86], [7.41, 4.14, 7.1]], "N": [[8.42, 5.88, 1.41], [0.95, 8.25, 1.69], [0.14, 4.38, 5.72], [8.66, 0.61, 11.09], [5.22, 7.33, 4.93], [1.97, 2.1, 0.1], [2.3, 10.06, 8.29], [9.42, 9.47, 8.03], [2.38, 6.02, 4.44], [6.2, 6.67, 10.6], [0.04, 9.84, 10.48], [0.24, 10.83, 6.25], [10.4, 9.82, 3.6], [9.08, 7.64, 10.12], [9.63, 2.13, 4.93], [9.13, 9.2, 1.17], [0.51, 7.17, 8.35], [6.85, 10.18, 9.69], [6.31, 9.33, 1.84], [8.76, 3.53, 0.18], [2.76, 7.69, 10.62], [4.59, 0.02, 0.34], [4.1, 4.32, 10.61], [5.37, 5.44, 7.4], [2.44, 5.91, 1.31], [3.68, 8.26, 2.22], [3.94, 1.61, 9.01], [5.22, 10.57, 7.12], [5.15, 5.65, 2.14], [3.87, 2.79, 2.0]], "O": [[10.93, 5.32, 0.18], [7.89, 0.38, 2.79], [0.64, 7.95, 5.44], [4.01, 3.88, 4.71], [8.19, 10.02, 5.28], [3.03, 7.27, 6.8], [7.98, 6.07, 7.9], [9.08, 3.27, 8.05], [4.56, 8.24, 8.51], [9.44, 7.41, 6.1], [10.11, 3.98, 2.38], [7.27, 3.03, 2.82], [6.35, 2.11, 0.22], [3.21, 9.54, 5.1], [1.78, 3.74, 9.07], [1.8, 2.12, 6.91], [8.14, 4.91, 5.17], [11.07, 1.04, 2.1], [2.21, 10.85, 2.22], [2.65, 4.73, 6.82], [5.08, 0.4, 3.53], [6.7, 8.24, 7.05], [11.12, 1.11, 8.76], [7.7, 0.88, 7.25], [1.97, 1.39, 4.45], [7.59, 7.68, 3.51], [6.28, 2.48, 5.62], [1.57, 3.54, 3.19], [6.28, 3.09, 8.62]], "Si": [[2.44, 7.64, 1.18], [9.6, 4.76, 0.97]]}}, "density": {"method": "The volume that VASP's r²SCAN+rVV10 gave after the learned potential's quench.", "known_error": "It was 4% from the measured density (root mean square) in 45 oxide glasses and dense films.", "g_per_cm3": 9.41}, "thermal_conductivity": {"method": "Calculated by the harmonic theory of Allen and Feldman, in r²SCAN+rVV10 without spin, by our plane-wave PAW DFT code. That relaxed the cell's atoms again at its volume, to 0.003 eV/Å, and found its force constants by perturbation theory, at 500 eV and Γ. They were interpolated to 4×4×4 wavevectors, with the long-ranged forces of the Born charges. A mode's diffusivity sums its couplings to the others by the heat flux, and we gave that sum's delta function a Gaussian's standard deviation of 1.1 meV, which is four spacings of the lower half of the modes. The modes have Bose–Einstein statistics, and the structure is frozen at every temperature. Anharmonicity, the long free paths of sound waves, any electrons' heat and a film's interfaces are left out.", "known_error": "It usually reads low, and it failed its check on films. For about 55 bulk oxide glasses at room temperature, it gave a median 0.8 of the measured value, and 0.65 to 1.1 for eight in ten. About a quarter of those were measured as diffusivities, which we multiplied by our own heat capacities. For 19 oxide and nitride films the median was 0.8 too, but that range was 0.5 to 1.6, and it predicted the changes between one laboratory's films no better than assuming none. In–Zn and In–Ga–Zn oxides read 0.45 to 0.75, and no oxide of Hf or Zr could be checked. Other temperatures are nearly unchecked, and the cold values can be much lower still, as Si₃N₄'s was at 100 K.", "cautions": ["Some of these results are doubtful; see the notes after them."], "at_300_k_w_per_m_k": 0.721, "along_x_y_and_z_at_300_k_w_per_m_k": [0.723, 0.713, 0.728], "by_temperature_w_per_m_k": {"100 K": 0.385, "150 K": 0.507, "200 K": 0.601, "250 K": 0.671, "300 K": 0.721, "400 K": 0.784, "500 K": 0.819, "600 K": 0.84}, "notes_on_the_results": {"cautions": ["In this cell, some interpolated modes away from Γ are imaginary, and are left out."]}}, "dielectric_response": {"method": "Perturbation theory in r²SCAN+rVV10 by our DFT code, on a shifted 2×2×2 mesh, with the ions' part from the harmonic modes at Γ. One soft mode can dominate that part in a cell.", "known_error": "These weren't themselves checked against measurements. In 356 oxide cells both constants were a median 2% above those of a method in VASP, whose static constant erred by about 25% against measured oxides. That one was 1.6 to 1.8 times too high for five of nine films with much La or Zr, and only 0.4 to 0.6 of the four highest measured constants, those of Nb₂O₅, SrTa₂O₆, LaLuO₃ and a bismuth borate.", "electronic_dielectric_constant": 5.52, "static_dielectric_constant": 24.5, "mean_born_charges_e": {"Hf": 4.6, "Lu": 3.64, "N": -3.19, "O": -2.6, "Si": 3.56}}, "notes_on_the_results": {"remarks": ["1 of the 6 melts showed Bragg peaks at first, and ended amorphous only when cooled again, faster."]}, "run_times": ["r²SCAN+rVV10 relaxation, perturbation theory with a field and Allen–Feldman sums in our DFT code (100 atoms): 1,149 s on 16 vCPUs (AMD EPYC)."]}